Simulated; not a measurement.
{"formula": "MoNCl3", "space_group": "P-1", "property": "Bader charges", "method": {"name": "r²SCAN+rVV10, with Bader's analysis of the density", "program": "our DFT code", "known_error": "In our tests on over 100 crystals, our DFT code's and VASP's mean charges of an element differed by 0.01 e in the median, and by about 0.3 e at most, in perchlorates, where our DFT code's match a calculation with all the electrons."}, "notes": ["Sites are numbered by element in the order of the structure's list, and are given only where an element's atoms differ by 0.05 e or more.", "A Bader charge is not an oxidation state: in a salt it's usually smaller, and in an alloy it also counts how the atoms share the space.", "Our own script averages the atoms' charges, and gives any maximum of the density on a bond between two like atoms of a non-metal or metalloid to those atoms.", "The remaining notes are on the crystal's structure and ground state.", "The gap of a halide in r²SCAN+rVV10 is typically 25 to 35% too narrow, by our tests."], "structure": {"cell": {"a": 7.739, "b": 8.116, "c": 9.103, "alpha": 98.79, "beta": 107.49, "gamma": 110.38}, "sites": [["Mo", "2i", 0.0167, 0.0608, 0.228], ["Mo", "2i", 0.1339, 0.3611, 0.6324], ["N", "2i", 0.0654, 0.2177, 0.3942], ["N", "2i", 0.0633, 0.1723, 0.692], ["Cl", "2i", 0.0794, 0.2371, 0.0559], ["Cl", "2i", 0.1928, 0.6519, 0.4824], ["Cl", "2i", 0.2261, 0.5831, 0.8602], ["Cl", "2i", 0.3157, 0.037, 0.2959], ["Cl", "2i", 0.324, 0.0464, 0.8838], ["Cl", "2i", 0.451, 0.403, 0.6611]], "relaxed_in": "r²SCAN+rVV10", "starting_structure": "a measured one from the Crystallography Open Database"}, "values": {"mean_charges_e": {"Mo": 2.24, "N": -0.88, "Cl": -0.45}, "charges_of_unlike_sites_e": {"Cl1": -0.5, "Cl2": -0.52, "Cl3": -0.44, "Cl4": -0.42, "Cl5": -0.42, "Cl6": -0.42}, "mean_basin_volumes_Å3": {"Mo": 11.1, "N": 15.0, "Cl": 30.5}}, "ground_state": {"method": "r²SCAN+rVV10", "program": "our DFT code", "energy_above_hull_meV_per_atom": 123, "magnetic_order": "none"}, "notes_on_the_results": {"notes": ["The basins leave out 4% of the cell, where the density is under 0.001 electrons per bohr³."]}, "run_times": {"this_property": ["Our DFT code, r²SCAN+rVV10 single point with Bader charges (20 atoms, 80 k-points): 25 s on 16 vCPUs (AMD EPYC)."]}}